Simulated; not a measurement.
{"formula": "Ca3TbTi4O12", "space_group": "Pm", "property": "relaxed structure and formation energy", "method": {"name": "r²SCAN+U (U = 1.4 eV on Ti)", "program": "our DFT code", "known_error": "On oxides and halides with a U in our tests, it missed measured formation enthalpies by 0.03 eV per atom and volumes by 1% on average. Its competing phases and elements may have used any of our builds. Put on one zero, their energies agreed within 0.13 meV per atom in nine of ten, but about one magnetic run in fifty ended in another state."}, "notes": ["A learned potential took the relaxation's first steps, and DFT finished it. No distortion of lower symmetry was looked for, except any that an order of spins or orbitals brings, so the crystal may be unstable against one.", "The hull is built from a list of measured and predicted phases of these elements, in the same method. Most of those were relaxed by a learned potential and then loosely by DFT, which in a few left the potential's cell as it was.", "The energies of the metals with a U, and of O₂, F₂ and Cl₂, each have a shift that is fitted to measured formation enthalpies.", "The states at the Fermi level are averaged over about 0.1 eV.", "A label such as Ca1 counts that element's sites, in the structure's order.", "Our list of phases has no other structure of this formula, so none was compared.", "Tb is calculated as trivalent, with its 4f electrons held in the core, so their moment and levels are left out. Its PAW file is pslibrary's, regenerated with an added f projector that was set by agreement with VASP.", "Holding 4f in the core leaves false steps in formation energy from one lanthanide to the next. In our tests against measurement, and relative to La₂O₃, the sesquioxides in plain r²SCAN are bound too weakly by 0.4 eV for each Pr, 0.25 for Nd and 0.1 for Sm, and too strongly by up to 0.1 for Tb to Er and 0.2 for Tm. Gd's and Lu's, with 4f in the valence, are 0.15 and 0.2 too weak on that scale. The steps are smaller in alloys. The energy above the hull mostly cancels these steps. A frozen 4f shell overstates the lanthanides' contraction.", "r²SCAN+U can choose the wrong magnetic order, or give one to a crystal that really has none."], "caution": "Some of these results are doubtful; see the notes after them.", "structure": {"cell": {"a": 5.36, "b": 7.65, "c": 5.491, "beta": 90.17}, "sites": [["Ca", "1a", 0, 0, 0], ["Ca", "1a", 0.4809, 0, 0.4967], ["Ca", "1b", 0.5029, 0.5, 0.5931], ["Tb", "1b", 0.9802, 0.5, 0.1036], ["Ti", "2c", 0.4893, 0.248, 0.0437], ["Ti", "2c", 0.9938, 0.2481, 0.5482], ["O", "1a", 0.5706, 0, 0.0681], ["O", "1a", 0.9088, 0, 0.5675], ["O", "1b", 0.0752, 0.5, 0.5194], ["O", "1b", 0.3979, 0.5, 0.021], ["O", "2c", 0.1941, 0.2127, 0.2486], ["O", "2c", 0.2894, 0.2071, 0.7496], ["O", "2c", 0.7032, 0.2993, 0.3315], ["O", "2c", 0.7921, 0.2987, 0.8428]], "relaxed_in": "r²SCAN+U (U = 1.4 eV on Ti)", "before_relaxation": {"source": "a guess, made by putting other elements into another crystal's structure, and relaxing or resizing it with learned potentials", "space_group": "Pm", "cell": {"a": 5.349, "b": 7.641, "c": 5.488, "beta": 90.19}, "sites": [["Ca", "1a", 0, 0, 0], ["Ca", "1a", 0.48, 0, 0.4952], ["Ca", "1b", 0.5028, 0.5, 0.5919], ["Tb", "1b", 0.9787, 0.5, 0.1032], ["Ti", "2c", 0.4886, 0.2483, 0.0426], ["Ti", "2c", 0.9935, 0.2484, 0.5478], ["O", "1a", 0.5699, 0, 0.0666], ["O", "1a", 0.9086, 0, 0.5666], ["O", "1b", 0.0755, 0.5, 0.5171], ["O", "1b", 0.3951, 0.5, 0.0193], ["O", "2c", 0.1957, 0.2126, 0.248], ["O", "2c", 0.2884, 0.2072, 0.7485], ["O", "2c", 0.705, 0.3001, 0.3284], ["O", "2c", 0.791, 0.3001, 0.8406]]}}, "values": {"formation_energy_eV_per_atom": -3.498, "energy_above_hull_meV_per_atom": 0, "band_gap_eV": 0.0, "states_at_fermi_level_per_eV_per_atom": 0.16, "unenhanced_sommerfeld_coefficient_mJ_per_K2_per_mol_of_atoms": 0.37, "density_g_per_cm3": 4.89, "volume_Å3_per_atom": 11.26, "magnetic_order_without_4f_moments": "ferromagnetic", "kind_of_order_is_decided_in_this_method": true, "net_moment_without_4f_moments_μB_per_formula_unit": 1.0, "dimensions_of_bonding": 3, "is_polar": true, "nearest_neighbours_Å": {"Ti–O": 1.95, "Tb–O": 2.29, "Ca–O": 2.32}, "neighbours": {"Ca1, Ca2 and Ca3": "8 O at 2.32 to 2.74 Å [more O from 3.08 Å]", "Tb": "8 O at 2.29 to 2.60 Å [1 more O at 3.15 Å]", "Ti1 and Ti2": "6 O at 1.95 to 2.00 Å [TiO₆ octahedron, angles 86 to 93°]", "O1 and O2": "2 Ti at 1.95 Å (152 to 153° apart) and 2 Ca at 2.32 to 2.42 Å", "O3 and O4": "2 Ti at 1.98 to 1.99 Å (151 to 153° apart), 1 Ca at 2.33 to 2.42 Å and 1 Tb at 2.29 to 2.34 Å", "O5 and O8": "2 Ti at 1.96 to 2.00 Å (149 to 153° apart), 2 Ca at 2.36 to 2.68 Å and 1 Tb at 2.33 to 2.60 Å", "O6": "2 Ti at 1.95 and 1.96 Å (152° apart) and 3 Ca (1 at 2.35, 1 at 2.61 and 1 at 2.66 Å)", "O7": "2 Ti at 1.99 and 2.00 Å (152° apart), 2 Ca at 2.36 and 2.74 Å and 1 Tb at 2.48 Å"}, "shortest_distances_of_other_pairs_Å": {"Tb–Ti": 3.11, "Ca–Ti": 3.12, "Ca–Tb": 3.72, "Ca–Ca": 3.75, "Ti–Ti": 3.79}, "lowest_mixture_of_other_formulas": [{"formula": "CaTiO3", "space_group": "Pnma", "share_of_atoms": 0.5, "formation_energy_eV_per_atom": -3.455, "structure_is_from": "the Materials Project"}, {"formula": "CaTbTi2O6", "space_group": "Pc", "share_of_atoms": 0.5, "formation_energy_eV_per_atom": -3.537, "structure_is_by_analogy": true}], "energy_above_that_mixture_meV_per_atom": -2}, "notes_on_the_results": {"notes": ["Through its 8 O, Ca1 shares faces with 2 Ti, edges with 2 Ca, 2 Tb and 4 Ti, and corners with 6 Ca and 2 Ti. Through its 8 O, Ca2 shares faces with 2 Ti, edges with 4 Ca and 4 Ti, and corners with 2 Ca, 4 Tb and 2 Ti. Through its 8 O, Ca3 shares faces with 2 Ti, edges with 2 Ca, 2 Tb and 4 Ti, and corners with 4 Ca, 2 Tb and 2 Ti. Through its 8 O, Tb shares faces with 2 Ti, edges with 4 Ca and 4 Ti, and corners with 6 Ca and 2 Ti. Through its 6 O, Ti1 shares faces with 2 Ca, edges with 2 Ca and 2 Tb, and corners with 2 Ca and 6 Ti (Ti–O–Ti 149 to 153°). Through its 6 O, Ti2 shares faces with 1 Ca and 1 Tb, edges with 4 Ca, and corners with 1 Ca, 1 Tb and 6 Ti (Ti–O–Ti 149 to 153°).", "The formation energy is relative to fcc Ca, hcp Tb (taken without spin, though weak 5d moments would lower that metal by about 20 meV per atom in r²SCAN with 4f frozen), Ti's fitted energy and O₂'s fitted energy.", "The relaxed crystal is itself among the listed phases, one built by analogy with a form of Ca₃YTi₄O₁₂.", "Occupations of the d shells' natural orbitals, out of 1 for each spin, with U = 1.4 eV on Ti: Ti1, majority 0.30, 0.28 × 2, 0.23, 0.19 and minority 0.27 × 2, 0.15 × 2, 0.14; Ti2, majority 0.31, 0.28 × 2, 0.22, 0.19 and minority 0.27 × 2, 0.15 × 2, 0.14.", "The electrons with a U may settle in several states, and this is the lowest that a search found in this cell.", "Its Fermi level lies about 0.6 eV above a gap of about 2.9 eV, with 1 electron between them for every 20 atoms.", "The crystal comes out as a metal with its U, which suits insulators: a U favours moments, and an order of charges or orbitals that would open a gap can be missed."]}, "run_times": {"relaxation_and_ground_state": ["The learned potential PET-OMat, first guess at the structure, which DFT may not use (20 atoms): 11 s on 4 vCPUs (Intel Xeon).", "Our DFT code, r²SCAN+U single point, 5 runs (20 atoms): from 27 s (24 k-points, spin-polarised, light settings) to 54 s (36 k-points, spin-polarised) on 4 vCPUs (Intel Xeon), summing to 2.9 min.", "Our DFT code, r²SCAN+U single point, 35 runs: from 19 s (20 atoms, 144 k-points, spin-polarised, light settings) to 6.8 min (40 atoms, 224 k-points, spin-polarised) on 16 vCPUs, summing to 49 min.", "Our DFT code, r²SCAN+U search for the lowest filling of the orbitals, 2 runs (20 atoms, 12 k-points, spin-polarised, light settings): 1.9 to 3.0 min each on 4 vCPUs (Intel Xeon).", "Our DFT code, r²SCAN+U relaxation, 3 runs: from 84 s (20 atoms, 180 k-points, spin-polarised, 5 steps) to 10 min (40 atoms, 96 k-points, spin-polarised, 3 steps) on 16 vCPUs (Intel Xeon), summing to 14 min.", "Our DFT code, r²SCAN+U single point, 4 runs (spin-polarised, light settings): from 41 s (20 atoms, 108 k-points) to 86 s (40 atoms, 54 k-points) on 16 vCPUs, summing to 4.0 min.", "Our DFT code, r²SCAN+U single point with band energies, 2 runs (20 atoms, 448 k-points, spin-polarised): 37 s (bands at 5 k-points) and 3.8 min (bands at 260 k-points) on 16 vCPUs.", "Together these used 20 vCPU-hours."]}}